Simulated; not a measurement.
{"formula": "La8CoSn2", "space_group": "C2/m", "property": "orbital make-up of the electronic states", "method": {"name": "r²SCAN, with Löwdin's projections of the states", "program": "our DFT code", "known_error": "In our tests on 61 crystals, our DFT code and VASP agreed within 0.05 eV on a centre and 1 point on a share nine times in ten, but another choice of orbitals often changes a share by 10 to 60% of itself, and typically moves a centre by 0.1 eV, or by 0.3 for an early metal's d and 0.7 for a metal's p."}, "notes": ["Our DFT code projects the states on free atoms' orbitals, made orthogonal by Löwdin's method, and our own script averages over energy, so counts and shares are approximate.", "A shell's centre is the mean energy of the middle 80% of its filled states, over all its element's atoms, and its marks are the means around their 10% and 90% points. Its count includes its share of the bonds, so a formally empty shell has one too.", "Energies are from the Fermi level, and states are counted down to −12 eV, or −17 for La 5d, Sn 5s and Sn 5p. A shell may have gaps between its marks, so its centre is a mean and needn't be a level. Weight in a distant band can pull a mark far out, and the centre too.", "Densities of states are of both spins, and are converged to about 5%, except beside narrow peaks and in dips. Those at the Fermi level are averaged over about 0.1 eV, so beside a steep edge they take in its tail.", "The rest of the states lies in shells that aren't named, such as most elements' outer s, or in no orbital, as between the atoms. Most metals' empty p shells aren't projected on, so their neighbours' counts and shares take in part of that weight.", "The d shell of La is wide enough to take in part of the neighbours' states, so its weight in the filled states and at the Fermi level can be too high.", "The f shell of La is empty in the free atom, so its count is mixed in from other states, and its weight in the filled states and at the Fermi level depends much on the projection.", "These states are calculated without spin–orbit coupling, which would split Sn 5p.", "The remaining notes are on the crystal's structure and ground state.", "r²SCAN puts the magnetic metals Cr, Fe and Co too low in energy beside many of their compounds, so one that has been made can seem unstable, most of all where that element is among its competing phases."], "caution": "The crystal's structure or ground state is in some doubt; see the notes after the results.", "structure": {"cell": {"a": 18.872, "b": 5.618, "c": 6.808, "beta": 109.07}, "sites": [["La", "4i", 0.0839, 0, 0.7839], ["La", "4i", 0.145, 0, 0.3548], ["La", "4i", 0.2791, 0, 0.8205], ["La", "4i", 0.4975, 0, 0.7812], ["Co", "2a", 0, 0, 0], ["Sn", "4i", 0.3322, 0, 0.3517]], "relaxed_in": "r²SCAN", "starting_structure": "a calculated one from the Alexandria database"}, "values": {"filled_shells": {"La 5d": {"electrons_per_atom": 2.3, "centre_eV": -1.43, "lower_mark_eV": -3.6, "upper_mark_eV": -0.2}, "La 4f": {"electrons_per_atom": 0.2, "centre_eV": -1.09, "lower_mark_eV": -2.4, "upper_mark_eV": -0.1}, "Co 3d": {"electrons_per_atom": 7.8, "centre_eV": -1.83, "lower_mark_eV": -2.5, "upper_mark_eV": -1.0}, "Sn 5s": {"electrons_per_atom": 1.3, "centre_eV": -7.2, "lower_mark_eV": -7.4, "upper_mark_eV": -6.8}, "Sn 5p": {"electrons_per_atom": 2.8, "centre_eV": -1.98, "lower_mark_eV": -2.7, "upper_mark_eV": -1.0}}, "states_at_the_fermi_level_per_eV_per_atom": 0.8, "mean_states_per_eV_per_atom_in_ranges_from_the_fermi_level": {"−1.5 to 0 eV": 0.93, "−0.3 to 0 eV": 1.02, "0 to 0.3 eV": 0.89, "0 to 1.5 eV": 1.35}, "shares_at_the_fermi_level_percent": {"La 5d": 72, "La 4f": 8, "Co 3d": 6, "Sn 5p": 4, "the rest": 10}, "states_at_the_fermi_level_per_eV_per_atom_of_its_element": {"La 5d": 0.79, "La 4f": 0.094, "Co 3d": 0.52, "Sn 5s": 0.02, "Sn 5p": 0.16}}, "ground_state": {"method": "r²SCAN", "program": "our DFT code", "energy_above_hull_meV_per_atom": 42, "magnetic_order": "antiferromagnetic"}, "notes_on_the_results": {"notes": ["Within 1.5 eV of the Fermi level the density of states, per eV and atom and averaged over about 0.1 eV, is highest (2.53) at the upper end of that range. Within 1.5 eV of the Fermi level it is lowest (0.68) at −1.25 eV.", "The remaining notes are on the crystal's structure and ground state.", "DFT often gives a metal weak moments that the real one lacks, so this one's may not be real."]}, "run_times": {"this_property": ["Our DFT code, r²SCAN single point with density of states, 2 runs (22 atoms, 147 k-points, 720-point k-mesh for the density of states, spin-polarised): 6.8 to 9.1 min each on 16 vCPUs (AMD EPYC)."]}}